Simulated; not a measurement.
{"formula": "BaYAgS3", "space_group": "P2_1/m", "property": "band gap under pressure", "method": {"name": "r²SCAN+rVV10, from cells of slightly less and more volume with the shape and atoms relaxed, at 0 K", "program": "dft", "known_error": "In our tests of r²SCAN on nine mostly stiff crystals without moments, the gap's dE/d ln V was on average 1.0 eV from the measured one and its dE/dP 7 meV per GPa, though a soft crystal's error per GPa can be many times that."}, "notes": ["The remaining notes are on the crystal's structure and ground state.", "r²SCAN+rVV10 puts Cu's and Ag's filled d levels too high, so such a compound's gap is typically 0.6 to 1.1 eV too narrow, and can close."], "caution": "The crystal's structure or ground state is in some doubt; see the notes after the results.", "structure": {"cell": {"a": 8.343, "b": 4.09, "c": 9.112, "beta": 106.06}, "sites": [["Ag", "2e", 0.0909, 0.25, 0.0912], ["Ba", "2e", 0.2081, 0.25, 0.7468], ["Y", "2e", 0.6768, 0.25, 0.6582], ["S", "2e", 0.1078, 0.25, 0.3718], ["S", "2e", 0.5486, 0.25, 0.3469], ["S", "2e", 0.7505, 0.25, 0.9719]], "relaxed_in": "r²SCAN+rVV10", "starting_structure": "a calculated one from the Open Quantum Materials Database"}, "values": {"gap_slope_with_pressure_meV_per_GPa": -30.6, "gap_slope_with_log_volume_eV": 1.59, "least_direct_gap_slope_with_log_volume_eV": 1.11, "hydrostatic_bulk_modulus_GPa": 51.9}, "ground_state": {"method": "r²SCAN+rVV10", "program": "dft", "energy_above_hull_meV_per_atom": 15, "band_gap_eV": 1.36, "magnetic_order": "none"}, "notes_on_the_results": {"notes": ["With 2% less and more volume (steps of 0.02 in ln V), and the shape and atoms relaxed, the pressure changes by +1.07 and −1.01 GPa, which is a bulk modulus of 51.9 GPa. Each 1% of volume changes a by 0.57%, b by 0.20% and c by 0.20%, and the angles too.", "The r²SCAN+rVV10 gap changes by −32 meV when squeezed and by +32 meV when stretched, so dE/d ln V is 1.59 eV and dE/dP is −30.6 meV per GPa.", "The least direct gap changes by −21 meV when squeezed and by +23 meV when stretched, so its dE/d ln V is 1.11 eV and its dE/dP is −21.4 meV per GPa.", "The remaining notes are on the crystal's structure and ground state.", "The crystal lies 15 meV per atom above another structure of this formula, one from OQMD in space group Cmcm."]}, "run_times": {"this_property": ["r²SCAN+rVV10 relaxation in a fixed cell, 9 runs (12 atoms, 144 k-points): from 14 s (3 steps) to 26 s (5 steps) on 16 vCPUs (AMD EPYC), summing to 2.7 min.", "r²SCAN+rVV10 single point with band energies, 3 runs (12 atoms, 36 k-points, bands at 62 k-points): 9 to 12 s each on 16 vCPUs (AMD EPYC), summing to 31 s.", "Together these used 52 vCPU-minutes."]}}